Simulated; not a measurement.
{"formula": "Hg3CdSe4", "space_group": "Pmn2_1", "property": "Seebeck coefficient against doping and temperature", "of": {"carriers": "holes"}, "method": {"name": "Boltzmann equation at a constant relaxation time, on HSE06's bands with spin–orbit coupling, as our own script fitted them to its levels and r²SCAN's", "program": "The DFT code and BoltzTraP2 26.3.1", "known_error": "In our tests on five undoped semimetals at 300 K, it had the wrong sign in two, and missed the measured coefficients by 8 to 79 μV/K, while it gave another, Fe₂VAl, a false gap of about 1 eV. In later tests with the DFT code on ScAs and WSi₂, whose bands overlap by over 1 eV, it had the right signs, and missed their small coefficients by up to 7 μV/K. In our tests on 16 doped crystals with gaps under 1 eV in r²SCAN, it missed 66 measured coefficients by 20 μV/K in the median, and nine in ten by under 70."}, "notes": ["BoltzTraP2 interpolated the bands from 85 k-points that symmetry leaves distinct, and misses further points near the edges by about 11 meV.", "The undoped values hang on the gap, and the coefficient above all on the assumption that electrons and holes have the same relaxation time. At 300 K they hold only for a perfect crystal, since a real one's defects can outnumber so few carriers.", "Each mass is that of one parabolic band with as many holes and the same conductivity or Seebeck coefficient. Those are of the holes alone, and count the undoped crystal's own among them.", "The values without an axis are for grains of all orientations side by side.", "While one sign of carrier conducts, the coefficient depends on how the relaxation time changes with energy, and not on its length. The second set of values has scattering in proportion to the density of states, which in doped crystals missed measurements by more, nearly always falling short, and sometimes had the wrong sign.", "Doping only moves the Fermi level in the static crystal's bands, which is crude at 10²¹ per cm³. Phonon drag and polarons are left out, and whether the crystal can be so doped or so heated isn't calculated."], "caution": "Some of these results are doubtful; see the notes after them.", "structure": {"cell": {"a": 8.668, "b": 7.508, "c": 7.099}, "sites": [["Hg", "2a", 0, 0.1659, 0], ["Hg", "4b", 0.2498, 0.333, 0.4986], ["Cd", "2a", 0, 0.8332, 0.5004], ["Se", "2a", 0, 0.1648, 0.6243], ["Se", "2a", 0, 0.8325, 0.1273], ["Se", "4b", 0.249, 0.6671, 0.6234]], "relaxed_in": "r²SCAN+rVV10", "starting_structure": "a calculated one from the Alexandria database"}, "values": {"net_doping_per_cm3": [1e+18, 1e+19, 1e+20, 1e+21], "seebeck_coefficient_microvolt_per_K": {"300 K": [450, 281, 121, 40], "600 K": [-107, 315, 197, 74], "900 K": [-118, 82, 246, 104]}, "seebeck_coefficient_with_scattering_by_density_of_states_microvolt_per_K": {"300 K": [-226, 166, 82, 17], "600 K": [-179, -282, 69, 30], "900 K": [-99, -168, -154, 41]}, "seebeck_coefficient_by_axis_microvolt_per_K": {"a": {"300 K": [443, 274, 117, 37], "600 K": [-104, 312, 193, 66], "900 K": [-116, 81, 240, 94]}, "b": {"300 K": [441, 271, 118, 41], "600 K": [-101, 313, 194, 76], "900 K": [-114, 87, 244, 104]}, "c": {"300 K": [471, 306, 128, 43], "600 K": [-117, 321, 204, 80], "900 K": [-123, 77, 254, 113]}}, "conductivity_over_relaxation_time_1e18_per_ohm_m_s": {"300 K": [0.036, 0.34, 3.2, 28], "600 K": [0.23, 0.35, 3.1, 27], "900 K": [0.95, 0.66, 3.0, 26]}, "conductivity_over_relaxation_time_by_axis_1e18_per_ohm_m_s": {"a": {"300 K": [0.04, 0.37, 3.3, 28], "600 K": [0.24, 0.36, 3.2, 27], "900 K": [0.95, 0.67, 3.0, 25]}, "b": {"300 K": [0.041, 0.38, 3.4, 28], "600 K": [0.24, 0.37, 3.2, 28], "900 K": [0.95, 0.67, 3.1, 27]}, "c": {"300 K": [0.028, 0.27, 3.0, 28], "600 K": [0.23, 0.32, 3.0, 28], "900 K": [0.95, 0.65, 2.9, 27]}}, "undoped_seebeck_coefficient_microvolt_per_K": {"300 K": -304, "600 K": -164, "900 K": -128}, "undoped_seebeck_coefficient_with_scattering_by_density_of_states_microvolt_per_K": {"300 K": -296, "600 K": -133, "900 K": -89}, "undoped_seebeck_coefficient_by_axis_microvolt_per_K": {"a": {"300 K": -302, "600 K": -162, "900 K": -126}, "b": {"300 K": -298, "600 K": -161, "900 K": -124}, "c": {"300 K": -313, "600 K": -169, "900 K": -132}}, "undoped_conductivity_over_relaxation_time_1e18_per_ohm_m_s": {"300 K": 0.022, "600 K": 0.36, "900 K": 1.1}, "undoped_conductivity_over_relaxation_time_by_axis_1e18_per_ohm_m_s": {"a": {"300 K": 0.022, "600 K": 0.36, "900 K": 1.1}, "b": {"300 K": 0.022, "600 K": 0.36, "900 K": 1.1}, "c": {"300 K": 0.021, "600 K": 0.36, "900 K": 1.1}}, "undoped_carriers_of_each_sign_per_cm3": {"300 K": 2.7e+16, "600 K": 6.3e+17, "900 K": 2.5e+18}, "fermi_level_below_the_valence_band_top_eV": {"300 K": [-0.07, -0.01, 0.08, 0.33], "600 K": [-0.19, -0.09, 0.05, 0.32], "900 K": [-0.28, -0.18, 0.0, 0.3]}, "conductivity_mass_in_electron_masses": {"300 K": [0.79, 0.83, 0.87, 1.0], "600 K": [0.88, 0.88, 0.9, 1.0], "900 K": [0.93, 0.93, 0.95, 1.1]}, "seebeck_mass_in_electron_masses": {"300 K": [0.83, 0.88, 0.98, 1.3], "600 K": [0.97, 0.98, 1.0, 1.3], "900 K": [1.1, 1.1, 1.1, 1.3]}, "highest_power_factor_over_relaxation_time_1e10_W_per_m_K2_s": {"300 K": 4.8, "600 K": 15, "900 K": 29}, "doping_at_that_power_factor_per_cm3": {"300 K": 8e+19, "600 K": 7e+20, "900 K": 8e+20}, "seebeck_coefficient_at_that_power_factor_microvolt_per_K": {"300 K": 134, "600 K": 87, "900 K": 118}, "with_a_coefficient_of_at_least_100_microvolt_per_K": {"highest_power_factor_over_relaxation_time_1e10_W_per_m_K2_s": {"600 K": 15}, "doping_at_that_power_factor_per_cm3": {"600 K": 5e+20}, "seebeck_coefficient_at_that_power_factor_microvolt_per_K": {"600 K": 100}}, "gap_of_these_bands_eV": 0.21}, "ground_state": {"method": "r²SCAN+rVV10", "program": "dft", "energy_above_hull_meV_per_atom": 25, "magnetic_order": "none"}, "notes_on_the_results": {"notes": ["The bands are r²SCAN's, corrected by a fit to HSE06's own levels at 47 k-points. Near the edges the fit misses a point that is left out of it by about 19 meV, on average.", "The bands have a gap of 0.21 eV, against next to no gap or overlap in r²SCAN with spin–orbit coupling. HSE06 was made self-consistent on a thin k-mesh, which can widen a narrow gap by about 0.05 eV.", "Within 0.3 eV of their top, the valence bands have maxima at Γ (one valley). Near the valence band's top the fit misses one of HSE06's own levels by 127 meV, so a valley there may be only the fit's, and the holes' masses and coefficients may be well off.", "If the real crystal has a gap, even HSE06 may leave it too narrow or closed, since the structure was relaxed without one, which can move the bonds that set it.", "The undoped crystal's own electrons and holes change the coefficient by 10 μV/K or more up to 10¹⁸ per cm³ at 300 K, up to 10¹⁹ at 600 K and up to 10¹⁹ at 900 K, and the second set's often at heavier doping and lower temperature too. Those values, of which some even have their sign reversed, hang on the gap, and on giving electrons and holes the same relaxation time.", "The highest power factor is sought among the dopings of 10¹⁷ to 10²¹ per cm³ that give the coefficient the carriers' own sign, and leave the Fermi level within 0.5 eV of the gap. At 600 K its coefficient is under 100 μV/K in size, so the carriers' own conduction of heat would leave a poor thermoelectric.", "The remaining notes are on the crystal's structure and ground state.", "The ground state's bands, in r²SCAN+rVV10, touch or overlap only slightly, and that functional can close a real gap."]}, "run_times": {"this_property": ["r²SCAN single point (16 atoms, 24 k-points): 15 s on 4 vCPUs (Intel Xeon 6975P-C).", "r²SCAN single point (16 atoms, 200 k-points): 1.9 min on 4 vCPUs (Intel Xeon 6975P-C).", "r²SCAN single point with band energies, 2 runs (16 atoms, 96 k-points): 83 s (bands at 4 k-points) and 3.4 min (bands at 116 k-points) on 4 vCPUs (Intel Xeon).", "r²SCAN+SOC single point with band energies, 6 runs (16 atoms, 120 k-points): from 69 s (bands at 5 k-points) to 1.9 min (bands at 25 k-points) on 16 vCPUs (AMD EPYC), summing to 9.9 min.", "Gaussian-process model of a hybrid's correction to the bands, 4 runs: 1 to 2 s each on 4 vCPUs (AMD EPYC), summing to 5 s.", "HSE06+SOC single point with band energies, 7 runs (16 atoms, 8 k-points, bands at 6 k-points, light settings): 2.3 to 3.3 min each on 32 vCPUs (AMD EPYC), summing to 21 min.", "BoltzTraP2, band interpolation and Boltzmann transport (16 atoms, 14 bands, 85 irreducible k-points): 6 s on 4 vCPUs (AMD EPYC).", "BoltzTraP2, band interpolation and search for valleys (16 atoms, 14 bands, 85 irreducible k-points): 5 s on 4 vCPUs (AMD EPYC).", "Together these used 14 vCPU-hours."]}}